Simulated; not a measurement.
{"formula": "CaCO3", "space_group": "Pnma", "property": "point defect", "of": {"defect": "La on Ca's site"}, "method": {"name": "HSE06 supercell at one k-point, with the atoms held where r²SCAN left them after a search in PBEsol, and corrected for its size", "program": "VASP 6.6.1, with our DFT code for the band gap and the permittivities, and pydefect 0.10.1 for the correction"}, "notes": ["Charges from +1 to −3 were calculated, in a supercell of 80 atoms whose images lie 9.9 Å apart. There, at one mean-value k-point, away from Γ, VASP relaxed 21 defect structures with PBEsol, and then, with r²SCAN, the best at each charge that the defect held. A relaxation stops, often at its first step in the second functional, once it is predicted to gain under 4 meV more in the first or 8 meV in the second, and that gain is counted. One that runs out of steps may have up to 50 meV left. The size correction (after Kumagai and Oba) uses a static permittivity of 6.9 to 12.1 by axis.", "VASP then ran HSE06 on five of the defect's structures and on the perfect cell, with the atoms held. Those are the states that were stable in r²SCAN or might become so, with any other spin that lay lowest in PBEsol but that neither of the two could hold, and the hybrid hasn't tested any other charge. The valence-band top is the perfect cell's highest level, moved by r²SCAN's step from its k-point to the true top, and the gap of 6.2 eV is HSE06's by our DFT code.", "Where La has a partly filled d or f shell, its levels are less sure, since its structures and spins come from semilocal functionals, and a hybrid too can misplace such a shell.", "This La has its usual valence at a charge of +1, so at −1 and −3 the last electrons may be trapped on the host's atoms beside it. Only the nearest neighbours are listed, so longer bonds may be left out.", "The remaining notes are on the crystal's structure and ground state.", "The gap in r²SCAN is typically 20 to 30% too narrow, by our tests."], "caution": "Some of these results are doubtful; see the notes after them.", "structure": {"cell": {"a": 5.694, "b": 4.956, "c": 7.945}, "sites": [["Ca", "4c", 0.2404, 0.25, 0.0848], ["C", "4c", 0.0866, 0.25, 0.7377], ["O", "4c", 0.0972, 0.25, 0.5769], ["O", "8d", 0.0884, 0.0258, 0.8195]], "relaxed_in": "r²SCAN", "starting_structure": "a measured one from the Crystallography Open Database"}, "values": {"host_band_gap_eV": 6.22, "stable_charges": null, "transition_levels": [{"charges": "+1/-1", "above_valence_band_eV": 4.33, "below_conduction_band_eV": 1.89}, {"charges": "-1/-3", "above_valence_band_eV": null, "below_conduction_band_eV": null}]}, "ground_state": {"method": "r²SCAN", "program": "our DFT code", "energy_above_hull_meV_per_atom": 0, "magnetic_order": "none"}, "notes_on_the_results": {"notes": ["The study in r²SCAN has these doubts. At a charge of −3 the last two electrons are bound hardly more deeply, if at all, than a pair that the perfect crystal holds by itself. So they may well be the host's, and that charge isn't counted. Whether a charge more negative than −1 is stable isn't known, since that turns on an energy that this method can't give. The hybrid ran only on its structures, so a level beside a charge of −3 isn't settled here either.", "As the Fermi level rises through the gap, the defect's charge seems to go from +1 to −1, then −3. (+1/−1) lies 4.33 eV above the valence-band top and 1.89 eV below the conduction-band bottom. It takes more than one electron at once (negative U), and there the charge 0 lies 0.98 eV higher. (−1/−3) isn't settled, and came out 4.74 eV above the valence-band top and 1.48 eV below the conduction-band bottom. It takes more than one electron at once (negative U), and there the charge −2 lies 1.22 eV higher.", "At a charge of +1, it has 9 O at 2.45 to 2.62 Å and 3 C at 2.95 Å, where Ca had 9 O at 2.40 to 2.65 Å and 3 C at 2.89 to 2.93 Å. At a charge of −1, it has 9 O at 2.39 to 2.66 Å and 3 C at 2.92 to 3.02 Å, where Ca had 9 O at 2.40 to 2.65 Å and 3 C at 2.89 to 2.93 Å. At a charge of −3, it has 9 O at 2.36 to 2.69 Å and 3 C at 2.93 to 3.03 Å, where Ca had 9 O at 2.40 to 2.65 Å and 3 C at 2.89 to 2.93 Å, and lies 0.3 Å off the site.", "HSE06 often makes so wide a gap too narrow, by a few tenths of an eV or, in the widest, by over 2 eV, so levels may lie further from one edge or both than is given, and one just inside the true gap may be missed."], "on_the_method": {"known_error": "Twenty donors' levels were 0.13 eV from measured ones on average, but the eight deeper than 0.1 eV were 0.3 off and the worst 1.2."}}, "run_times": {"this_property": ["Our DFT code, r²SCAN single point (20 atoms, 54 k-points): 15 s on 4 vCPUs (Intel Xeon).", "Our DFT code, HSE06 single point with band energies (20 atoms, 24 k-points, bands at 1 k-point): 47 s on 16 vCPUs (Intel Xeon).", "Our DFT code, r²SCAN single point with band energies (20 atoms, 90 k-points, bands at 4 k-points): 27 s on 4 vCPUs (Intel Xeon).", "Our DFT code, r²SCAN DFPT Γ-point phonons, permittivity and Born charges with their ground state (20 atoms, 54 k-points, further k-points of its own for the field's response): 48 s on 16 vCPUs (Intel Xeon).", "pydefect, finite-size charge corrections, 27 runs: 2 to 3 s each on 4 vCPUs, summing to 58 s.", "Its runs, timed or not, include those on the perfect crystal, and the semilocal search for the defect's structures."]}}